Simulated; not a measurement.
{"formula": "Y4AgSe3", "space_group": "Cmmm", "property": "relaxed structure and formation energy", "method": {"name": "r²SCAN", "program": "dft", "known_error": "On compounds other than oxides and halides in our tests, it missed measured formation enthalpies by 0.06 eV per atom and volumes by 1.6% on average. Its competing phases and elements may have used one too. Put on one zero, their energies agreed within 0.13 meV per atom in nine of ten, but about one magnetic run in fifty ended in another state."}, "notes": ["A learned potential took the relaxation's first steps, and DFT finished it. No distortion of lower symmetry was looked for, except any that an order of spins or orbitals brings, so the crystal may be unstable against one.", "The hull is built from a list of measured and predicted phases of these elements, in the same method. Most of those were relaxed by a learned potential and then loosely by DFT, which in a few left the potential's cell as it was.", "In our tests the cohesive energies of 22 transition metals missed by 0.4 eV per atom on average, and a compound carries its elements' errors in proportion.", "The states at the Fermi level are averaged over about 0.1 eV.", "A label such as Y1 counts that element's sites, in the structure's order.", "The formation energy is relative to fcc Ag, hcp Y (ferromagnetic in r²SCAN, unlike the real metal; the moments lower that metal by about 40 meV per Y atom) and trigonal Se.", "Our list of phases has no other structure of this formula, so none was compared."], "structure": {"cell": {"a": 8.353, "b": 11.659, "c": 4.038}, "sites": [["Ag", "2a", 0, 0, 0], ["Y", "4h", 0.2487, 0, 0.5], ["Y", "4i", 0, 0.2498, 0], ["Se", "2b", 0.5, 0, 0], ["Se", "4f", 0.25, 0.25, 0.5]], "relaxed_in": "r²SCAN", "before_relaxation": {"source": "a calculated one from the Alexandria database", "space_group": "Cmmm", "cell": {"a": 8.414, "b": 11.683, "c": 4.039}, "sites": [["Ag", "2a", 0, 0, 0], ["Y", "4h", 0.2527, 0, 0.5], ["Y", "4i", 0, 0.2516, 0], ["Se", "2b", 0.5, 0, 0], ["Se", "4f", 0.25, 0.25, 0.5]]}}, "values": {"formation_energy_eV_per_atom": -1.567, "energy_above_hull_meV_per_atom": 31, "cohesive_energy_eV_per_atom": 4.93, "band_gap_eV": 0.0, "states_at_fermi_level_per_eV_per_atom": 0.64, "unenhanced_sommerfeld_coefficient_mJ_per_K2_per_mol_of_atoms": 1.51, "density_g_per_cm3": 5.91, "volume_Å3_per_atom": 24.58, "magnetic_order": "none", "dimensions_of_bonding": 3, "is_polar": false, "nearest_neighbours_Å": {"Ag–Y": 2.9, "Y–Se": 2.9}, "neighbours": {"Ag": "6 Y (4 at 2.90 and 2 at 2.91 Å) [octahedron]", "Y1": "2 Ag at 2.90 Å and 4 Se at 2.91 Å", "Y2": "5 Se (4 at 2.90 and 1 at 2.92 Å) and 1 Ag at 2.91 Å", "Se1": "6 Y (4 at 2.91 and 2 at 2.92 Å)", "Se2": "6 Y (4 at 2.90 and 2 at 2.91 Å)"}, "lowest_mixture_of_other_formulas": [{"formula": "Y6AgSe5", "space_group": "C2/m", "share_of_atoms": 0.9, "formation_energy_eV_per_atom": -1.74, "structure_is_from": "Alexandria"}, {"formula": "YAg", "space_group": "Pm-3m", "share_of_atoms": 0.1, "formation_energy_eV_per_atom": -0.323, "structure_is_from": "the Materials Project"}], "energy_above_that_mixture_meV_per_atom": 31}, "notes_on_the_results": {"notes": ["Through its 4 Se, Y1 shares edges with 5 Y, and corners with 10 Y (Y–Se–Y 88 to 180°). Through its 5 Se, Y2 shares edges with 8 Y, and corners with 9 Y (Y–Se–Y 90 to 180°). That count leaves out Ag.", "The relaxed crystal is itself among the listed phases, one from Alexandria.", "No lower state came from starting with parallel or opposed spins. The first, coarse run had moments, which died in the relaxation."]}, "run_times": {"relaxation_and_ground_state": ["The learned potential PET-MAD, first guess at the structure, which DFT may not use (8 atoms): 13 s on 4 vCPUs (AMD EPYC).", "r²SCAN single point, 12 runs: from 7 s (8 atoms, 54 k-points, spin-polarised) to 42 s (16 atoms, 108 k-points, spin-polarised, light settings) on 4 vCPUs, summing to 4.6 min.", "r²SCAN relaxation, 2 runs (8 atoms, 225 k-points, spin-polarised, 5 steps): 42 to 70 s each on 4 vCPUs (Intel Xeon).", "r²SCAN single point with band energies (8 atoms, 240 k-points, bands at 185 k-points): 24 s on 4 vCPUs (Intel Xeon 6975P-C).", "Together these used 28 vCPU-minutes."]}}